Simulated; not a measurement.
{"formula": "YSiS3", "space_group": "P2_1/c", "property": "orbital make-up of the electronic states", "method": {"name": "r²SCAN, with Löwdin's projections of the states", "program": "our DFT code", "known_error": "In our tests on 61 crystals, our DFT code and VASP agreed within 0.05 eV on a centre and 1 point on a share nine times in ten, but another choice of orbitals often changes a share by 10 to 60% of itself, and typically moves a centre by 0.1 eV, or by 0.3 for an early metal's d and 0.7 for a metal's p."}, "notes": ["Our DFT code projects the states on free atoms' orbitals, made orthogonal by Löwdin's method, and our own script averages over energy, so counts and shares are approximate.", "A shell's centre is the mean energy of the middle 80% of its filled states, over all its element's atoms, and its marks are the means around their 10% and 90% points. Its count includes its share of the bonds, so a formally empty shell has one too.", "Energies are from the valence-band top, and states are counted down to −17 eV. A shell may have gaps between its marks, so its centre is a mean and needn't be a level. Weight in a distant band can pull a mark far out, and the centre too.", "The shares of the highest filled and the lowest empty state are means over any states that are degenerate with them. Those within 0.3 eV can differ, since a flatter band nearby can outweigh that state.", "The rest of the states lies in shells that aren't named, such as most elements' outer s, or in no orbital, as between the atoms. Most metals' empty p shells aren't projected on, so their neighbours' counts and shares take in part of that weight.", "The d shell of Y is wide enough to take in part of the neighbours' states, so its weight in the filled states can be too high.", "The remaining notes are on the crystal's structure and ground state.", "The gap in r²SCAN is typically 20 to 30% too narrow, by our tests."], "structure": {"cell": {"a": 6.489, "b": 7.182, "c": 10.977, "beta": 123.32}, "sites": [["Y", "4e", 0.2095, 0.1255, 0.2532], ["Si", "4e", 0.148, 0.6059, 0.067], ["S", "4e", 0.0684, 0.1767, 0.9247], ["S", "4e", 0.2817, 0.6901, 0.9382], ["S", "4e", 0.4164, 0.0221, 0.765]], "relaxed_in": "r²SCAN", "starting_structure": "a calculated one from the Alexandria database"}, "values": {"filled_shells": {"Y 4d": {"electrons_per_atom": 1.6, "centre_eV": null, "lower_mark_eV": null, "upper_mark_eV": -1.2}, "Si 3p": {"electrons_per_atom": 2.4, "centre_eV": null, "lower_mark_eV": null, "upper_mark_eV": -1.4}, "S 3p": {"electrons_per_atom": 4.7, "centre_eV": -2.67, "lower_mark_eV": -5.2, "upper_mark_eV": -1.0}}, "shares_within_0.3_eV_of_the_valence_band_top_percent": {"S 3p": 69, "Si 3p": 17, "Y 4d": 4, "the rest": 10}, "shares_within_0.3_eV_of_the_conduction_band_bottom_percent": {"Y 4d": 72, "S 3p": 8, "Si 3p": 6, "the rest": 14}, "shares_of_the_highest_filled_state_percent": {"S 3p": 75, "Si 3p": 18, "the rest": 7}, "shares_of_the_lowest_empty_state_percent": {"Y 4d": 73, "S 3p": 8, "Si 3p": 7, "the rest": 12}}, "ground_state": {"method": "r²SCAN", "program": "our DFT code", "energy_above_hull_meV_per_atom": 32, "magnetic_order": "none"}, "notes_on_the_results": {"notes": ["Part of Y 4d lies far down, among the s bands, which pull its lower mark down to −11.9 eV, and can pull its centre too, which comes out at −3.68 eV, so neither is given as a value.", "Part of Si 3p lies far down, among the s bands, which pull its lower mark down to −12.8 eV, and can pull its centre too, which comes out at −6.08 eV, so neither is given as a value."]}, "run_times": {"this_property": ["Our DFT code, r²SCAN single point with density of states (20 atoms, 48 k-points, 432-point k-mesh for the density of states): 45 s on 16 vCPUs (AMD EPYC)."]}}